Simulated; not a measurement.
{"material": "amorphous SiO₂/largely crystalline HfO₂ with an oxide layer of Ti", "family": "dipole layers between amorphous silica and largely crystalline hafnia", "design": {"dopant": "Ti", "codopant": null, "share": 50}, "added_cations_1e14_per_cm2": {"Ti": 7.26}, "method": "Learned potentials made this structure. NEP89 quenched the two films, and PET-MAD relaxed them, and then, with every mass set to 25 u, melted the middle of the stack at 5000 K, held it at 3200 K for 4.5 ps, cooled it to 1400 K in 9 ps and then to 100 K, and relaxed it. r²SCAN at 500 eV (PAW, Γ point, dipole correction) then relaxed it for up to 12 steps, towards 0.12 eV/Å. Atoms tagged 0 stayed where the potentials put them, and those tagged 2 moved as one body. The undoped stacks' and crystalline oxides' values were calculated beforehand in the DFT code, with the same PAW files. A threshold shift is the vacuum step of a blank, which is the same stack with a layer of HfO₂, less this stack's.", "check_against_measurements": "This method missed its check: for six elements, differences between mean shifts were 0.32 V off, where 0.25 was allowed and predicting no change gives 0.44. That supports a large change's direction, and not its size. The other quantities are unchecked. Measured with Ti alone, in other stacks: about +0.25 V for 1 nm of its oxide (Maeng et al., Applied Physics Letters 96, 082905, 2010).", "limits": "There is no silicon channel, gate metal or fixed charge, and the layer was put at the interface by hand. The potentials have no explicit long-range electrostatics. PET-MAD's energies favour large dipoles more than r²SCAN's do, so it probably exaggerates differences between layers. The slab's free faces can set its gap. The melt's height is fixed by an assumed volume for each oxide, which the added thickness mostly repeats.", "note": "This is one small glass. Its step scatters from glass to glass by 0.6 to 1.2 V, depending on the layer, so only the mean of many is a prediction. A state's shares are as the DFT code divides it among the atoms, and another division would give other shares.", "zero_of_the_shifts": "The blank only adds HfO₂ to HfO₂, which should shift nothing, yet its vacuum step lies 0.26 ± 0.05 V from that of the stack with no layer, for an unknown cause. So the zero of these shifts is unsure by about that much, and those from the blank were mostly more negative than the measured ones. This layer's mean shift is negative from the blank and positive from the stack with no layer, so the calculation doesn't show which way it moves a threshold.", "threshold_shift_of_all_cells_V": {"mean": -0.029, "standard_error": 0.062, "cells": 127, "mean_from_the_stack_with_no_layer": 0.234}, "r2SCAN": {"vacuum_step_hafnia_less_silica_eV": -1.613, "slab_gap_eV": 3.0, "highest_filled_state_shares": {"O": 0.92, "Si": 0.07, "Hf": 0.0, "Ti": 0.01}, "lowest_empty_state_shares": {"O": 0.21, "Si": 0.0, "Hf": 0.07, "Ti": 0.72}, "threshold_shift_V": 0.323, "largest_force_left_eV_per_angstrom": 0.171, "dopants": {"Ti": {"effective_coordination_number": 4.36, "oxygen_bond_angstrom": 1.875, "share_of_its_oxygens_on_Si": 0.25, "share_of_its_oxygens_on_Hf": 0.61}}, "Si_O_Si_bridges": 42, "oxygens_on_one_Si": 11, "O_O_bonds": 0}, "structure_from_the_learned_potentials": {"cell_angstrom": [10.5, 10.5, 29.0], "elements": "O Si O Si O O O Si Si Si Si O O O O O O O Si O O O O O O O O Si Si O O O Si Si Si Si O O O O O Si O Si Si O O Si O O O Si Si Si O O Si O O O O O O O O O O Si Si O O Si O O O Hf Hf O O O O Hf Hf O O Hf O O O Hf Hf O Hf O O O O O O Hf Hf Hf O Hf Hf O O O O O O O O O Hf Hf Hf O O O O Hf Hf O O O Hf O O Hf O Hf Hf O Hf O O O O Hf O O O O O Ti O O O O Ti O O Ti Ti O O Ti O Ti O Ti O O Ti O O O", "tags": "000111001000100001110011001000101100001100001110000111111100111110111110122111221122221221111121112222111211111111122221222222111121212122122222111111111111111111111111", "positions_angstrom": [[5.39, 8.342, 5.822], [2.246, 3.444, 5.906], [2.34, 6.485, 7.89], [2.201, 8.776, 11.554], [8.988, 5.072, 10.658], [1.358, 0.438, 14.922], [1.194, 2.421, 5.188], [0.856, 8.887, 6.405], [7.949, 4.046, 9.954], [4.861, 2.137, 6.521], [2.404, 6.354, 6.261], [0.125, 1.775, 7.514], [9.786, 9.087, 10.411], [1.341, 10.381, 5.967], [5.27, 7.155, 8.138], [6.27, 3.005, 6.533], [5.158, 4.375, 8.381], [3.474, 3.561, 10.326], [1.463, 1.37, 11.155], [3.504, 8.298, 12.388], [3.773, 2.955, 5.614], [7.704, 4.504, 8.416], [8.007, 2.224, 12.371], [5.906, 7.063, 12.705], [3.962, 6.274, 5.892], [1.108, 8.76, 8.002], [2.418, 8.107, 10.093], [6.443, 4.4, 7.385], [5.823, 9.786, 6.436], [7.312, 9.922, 5.847], [7.958, 0.236, 10.534], [1.628, 7.661, 5.666], [5.087, 8.266, 12.004], [8.744, 1.556, 11.062], [0.986, 2.712, 8.494], [5.941, 8.342, 8.993], [6.418, 5.698, 6.393], [5.719, 9.681, 8.065], [10.327, 1.438, 11.411], [7.708, 8.4, 15.013], [4.353, 1.982, 8.072], [0.433, 1.247, 6.01], [5.031, 0.62, 5.962], [8.786, 10.09, 6.4], [9.824, 8.805, 12.064], [2.065, 10.388, 11.396], [0.849, 8.248, 12.277], [1.553, 7.498, 8.904], [9.752, 8.802, 6.137], [9.444, 0.815, 5.548], [1.853, 4.984, 5.571], [6.525, 3.006, 12.321], [0.084, 5.102, 10.268], [5.357, 0.443, 13.343], [8.679, 7.755, 12.487], [2.124, 2.363, 12.228], [2.895, 0.93, 15.037], [6.612, 3.834, 10.895], [0.121, 3.906, 9.141], [8.699, 10.322, 8.015], [7.542, 8.332, 9.269], [5.192, 8.285, 10.394], [6.114, 4.026, 13.494], [0.414, 6.53, 9.563], [1.64, 1.732, 9.588], [2.088, 3.343, 7.505], [1.013, 4.774, 11.552], [8.53, 9.609, 9.498], [4.183, 3.292, 9.022], [8.565, 2.56, 9.823], [5.463, 1.778, 12.428], [5.295, 6.881, 6.536], [5.785, 9.12, 17.035], [7.705, 0.577, 23.807], [7.377, 9.327, 21.994], [3.157, 6.032, 19.837], [3.335, 3.046, 16.773], [1.471, 9.257, 18.181], [10.146, 0.582, 23.756], [4.848, 9.333, 21.798], [1.924, 4.496, 16.508], [0.434, 4.401, 18.028], [1.014, 4.077, 22.283], [2.454, 4.076, 23.809], [4.895, 7.581, 23.756], [8.85, 5.827, 23.383], [6.607, 4.33, 20.007], [7.705, 4.077, 23.812], [2.127, 2.327, 21.995], [10.418, 1.905, 19.673], [5.313, 0.348, 18.067], [3.412, 6.95, 16.075], [5.054, 7.127, 17.151], [1.449, 0.726, 20.227], [2.455, 0.576, 23.809], [0.739, 5.386, 14.158], [9.087, 8.502, 18.585], [9.872, 2.445, 17.834], [7.377, 2.328, 21.996], [3.599, 5.826, 23.384], [3.6, 9.325, 23.383], [6.264, 4.078, 22.284], [9.613, 10.11, 13.022], [7.816, 5.978, 19.616], [8.089, 9.487, 19.94], [2.127, 9.327, 21.994], [4.741, 2.558, 18.449], [7.024, 7.654, 20.263], [9.606, 5.847, 18.79], [8.947, 0.726, 20.01], [2.001, 2.671, 18.365], [7.018, 0.924, 17.19], [3.856, 0.372, 19.483], [9.743, 4.634, 16.406], [3.179, 2.276, 19.95], [1.013, 0.577, 22.284], [8.851, 2.327, 23.384], [10.146, 4.082, 23.753], [10.1, 2.334, 21.799], [1.673, 5.887, 18.594], [7.705, 7.577, 23.808], [1.014, 7.577, 22.281], [8.85, 9.327, 23.383], [2.454, 7.575, 23.807], [10.098, 9.336, 21.797], [10.098, 5.836, 21.798], [2.61, 9.29, 19.698], [3.947, 7.878, 19.061], [6.397, 10.498, 19.73], [0.357, 7.599, 18.273], [2.127, 5.825, 21.994], [10.081, 1.058, 14.274], [6.264, 7.577, 22.283], [3.298, 4.144, 20.422], [6.264, 0.576, 22.282], [4.335, 5.4, 18.295], [7.377, 5.826, 21.997], [10.146, 7.582, 23.754], [1.462, 7.641, 20.244], [3.6, 2.326, 23.385], [4.849, 2.333, 21.8], [4.895, 4.081, 23.756], [4.895, 0.578, 23.755], [4.848, 5.836, 21.799], [0.264, 3.007, 13.82], [5.01, 5.011, 14.575], [0.427, 3.808, 20.07], [5.867, 6.441, 15.322], [9.004, 0.306, 15.845], [5.739, 9.667, 12.462], [8.36, 2.197, 16.747], [2.854, 2.553, 14.895], [6.691, 6.046, 18.0], [1.746, 3.979, 13.062], [7.321, 9.956, 15.788], [8.347, 5.528, 14.038], [3.871, 0.245, 13.956], [9.648, 4.424, 14.677], [3.658, 0.903, 16.544], [1.89, 6.07, 15.523], [4.956, 4.054, 16.168], [5.874, 4.199, 18.269], [3.248, 5.035, 13.954], [8.718, 2.636, 15.029], [7.508, 7.081, 13.731], [6.422, 0.434, 14.576], [0.664, 7.062, 16.389], [7.301, 3.485, 17.449]]}, "structure_after_r2SCAN": {"cell_angstrom": [10.5, 10.5, 29.0], "elements": "O Si O Si O O O Si Si Si Si O O O O O O O Si O O O O O O O O Si Si O O O Si Si Si Si O O O O O Si O Si Si O O Si O O O Si Si Si O O Si O O O O O O O O O O Si Si O O Si O O O Hf Hf O O O O Hf Hf O O Hf O O O Hf Hf O Hf O O O O O O Hf Hf Hf O Hf Hf O O O O O O O O O Hf Hf Hf O O O O Hf Hf O O O Hf O O Hf O Hf Hf O Hf O O O O Hf O O O O O Ti O O O O Ti O O Ti Ti O O Ti O Ti O Ti O O Ti O O O", "tags": "000111001000100001110011001000101100001100001110000111111100111110111110122111221122221221111121112222111211111111122221222222111121212122122222111111111111111111111111", "positions_angstrom": [[5.39, 8.342, 5.822], [2.246, 3.444, 5.906], [2.34, 6.485, 7.89], [2.101, 8.77, 11.575], [8.985, 5.043, 10.668], [1.202, 0.685, 14.736], [1.194, 2.421, 5.188], [0.856, 8.887, 6.405], [7.956, 4.025, 9.933], [4.861, 2.137, 6.521], [2.404, 6.354, 6.261], [0.125, 1.775, 7.514], [9.763, 9.108, 10.402], [1.341, 10.381, 5.967], [5.27, 7.155, 8.138], [6.27, 3.005, 6.533], [5.158, 4.375, 8.381], [3.465, 3.562, 10.313], [1.408, 1.361, 11.133], [3.411, 8.281, 12.394], [3.773, 2.955, 5.614], [7.704, 4.504, 8.416], [7.956, 2.193, 12.318], [5.761, 6.937, 12.607], [3.962, 6.274, 5.892], [1.108, 8.76, 8.002], [2.364, 8.089, 10.13], [6.443, 4.4, 7.385], [5.823, 9.786, 6.436], [7.312, 9.922, 5.847], [7.889, 0.213, 10.497], [1.628, 7.661, 5.666], [4.984, 8.218, 11.986], [8.692, 1.522, 11.012], [0.986, 2.712, 8.494], [5.941, 8.342, 8.993], [6.418, 5.698, 6.393], [5.719, 9.681, 8.065], [10.272, 1.432, 11.398], [7.608, 8.617, 15.0], [4.353, 1.982, 8.072], [0.433, 1.247, 6.01], [5.031, 0.62, 5.962], [8.786, 10.09, 6.4], [9.725, 8.845, 12.058], [1.984, 10.375, 11.397], [0.743, 8.259, 12.308], [1.553, 7.498, 8.904], [9.752, 8.802, 6.137], [9.444, 0.815, 5.548], [1.853, 4.984, 5.571], [6.459, 2.961, 12.223], [0.065, 5.135, 10.216], [5.241, 0.465, 13.248], [8.519, 7.851, 12.436], [2.054, 2.394, 12.163], [2.745, 1.147, 14.813], [6.594, 3.8, 10.817], [0.121, 3.906, 9.141], [8.699, 10.322, 8.015], [7.539, 8.302, 9.253], [5.168, 8.358, 10.389], [6.019, 3.988, 13.369], [0.35, 6.556, 9.49], [1.614, 1.704, 9.572], [2.088, 3.343, 7.505], [1.058, 4.863, 11.451], [8.508, 9.594, 9.478], [4.19, 3.29, 9.021], [8.557, 2.535, 9.779], [5.428, 1.701, 12.211], [5.295, 6.881, 6.536], [5.639, 9.41, 16.96], [7.455, 0.846, 23.6], [7.127, 9.596, 21.787], [3.044, 6.351, 19.625], [3.267, 3.362, 16.455], [1.056, 9.47, 18.007], [9.896, 0.851, 23.55], [4.598, 9.603, 21.591], [1.902, 4.857, 16.302], [0.409, 4.55, 17.804], [0.765, 4.346, 22.076], [2.204, 4.345, 23.602], [4.645, 7.851, 23.549], [8.601, 6.096, 23.176], [6.492, 4.668, 19.715], [7.455, 4.346, 23.604], [1.878, 2.596, 21.788], [10.002, 2.097, 19.551], [5.047, 0.724, 17.895], [3.195, 7.355, 15.828], [4.878, 7.428, 16.862], [1.08, 0.987, 19.99], [2.205, 0.845, 23.602], [0.688, 5.54, 13.994], [8.721, 8.348, 18.676], [9.609, 2.701, 17.731], [7.127, 2.598, 21.789], [3.35, 6.096, 23.177], [3.35, 9.595, 23.176], [6.015, 4.348, 22.077], [9.503, 10.159, 12.984], [7.671, 6.393, 19.29], [7.599, 9.682, 19.708], [1.877, 9.596, 21.788], [4.558, 2.879, 18.153], [6.545, 7.908, 20.048], [9.474, 5.855, 18.631], [8.638, 0.812, 19.904], [1.853, 2.928, 17.917], [6.891, 1.146, 17.141], [3.483, 0.741, 19.207], [9.735, 4.727, 16.194], [2.748, 2.648, 19.671], [0.764, 0.846, 22.076], [8.601, 2.597, 23.178], [9.896, 4.352, 23.546], [9.85, 2.603, 21.592], [1.51, 6.123, 18.443], [7.456, 7.846, 23.601], [0.765, 7.846, 22.074], [8.6, 9.596, 23.176], [2.205, 7.845, 23.6], [9.849, 9.606, 21.59], [9.848, 6.105, 21.591], [2.285, 9.599, 19.456], [3.656, 8.238, 18.846], [6.026, 10.874, 19.642], [0.118, 7.716, 18.185], [1.877, 6.095, 21.787], [9.904, 1.246, 14.094], [6.014, 7.846, 22.076], [3.253, 4.443, 20.107], [6.014, 0.846, 22.075], [4.224, 5.798, 18.068], [7.128, 6.096, 21.79], [9.896, 7.851, 23.547], [1.212, 7.905, 20.052], [3.35, 2.595, 23.178], [4.6, 2.602, 21.593], [4.645, 4.35, 23.549], [4.646, 0.848, 23.548], [4.598, 6.105, 21.592], [0.144, 3.174, 13.638], [4.975, 5.261, 14.212], [0.598, 3.847, 19.885], [5.71, 6.783, 15.101], [8.84, 0.564, 15.717], [5.666, 9.553, 12.607], [8.173, 2.45, 16.55], [2.724, 2.78, 14.62], [6.587, 6.346, 17.684], [1.732, 4.048, 12.955], [7.172, 10.182, 15.723], [8.169, 5.727, 14.054], [3.711, 0.387, 13.768], [9.566, 4.589, 14.479], [3.541, 1.169, 16.291], [1.683, 6.427, 15.351], [4.828, 4.442, 15.887], [5.734, 4.521, 18.043], [3.27, 5.173, 13.629], [8.583, 2.849, 14.827], [7.344, 7.262, 13.741], [6.242, 0.648, 14.516], [0.402, 7.262, 16.264], [7.091, 3.75, 17.14]]}, "run_times": ["melt and quench of 2 cells with the learned potential PET-MAD, 64 runs (168 atoms): 2,288 to 5,323 s each on 4 vCPUs (AMD EPYC, Intel Xeon).", "r²SCAN relaxation, 128 runs (168 atoms): 71 to 881 s each on 16 vCPUs (AMD EPYC, Intel Xeon).", "HSE06 single point, 4 runs (168 atoms): 429 to 846 s each on 16 vCPUs (AMD EPYC, Intel Xeon)."]}